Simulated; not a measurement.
{"formula": "Al2Te5", "space_group": "C2/m", "property": "point defect", "of": {"defect": "Te vacancy", "site": ["Te", "4i", 0.4116, 0, 0.1242]}, "method": {"name": "HSE06 supercell at one k-point, with the atoms held where r²SCAN+rVV10 left them after a search in PBEsol, and corrected for its size", "program": "VASP 6.6.1, with our DFT code for the band gap and the permittivities, and pydefect 0.10.1 for the correction", "known_error": "Seven anion vacancies' levels were 0.5 eV from measured ones on average."}, "notes": ["Charges from +2 to −2 were calculated, in a supercell of 49 atoms whose images lie 9.9 Å apart. There, at one mean-value k-point, away from Γ, VASP relaxed 17 defect structures with PBEsol, and then, with r²SCAN+rVV10, the best at each charge that the defect held. A relaxation stops, often at its first step in the second functional, once it is predicted to gain under 4 meV more in the first or 8 meV in the second, and that gain is counted. One that runs out of steps may have up to 50 meV left. The size correction (after Kumagai and Oba) uses a static permittivity of 8 to 55 by axis. Of three sites it is on the one that is lowest at a charge of 0, by 0.33 and 1.36 eV in PBEsol. Its other charges were started only there, and on another site its levels may differ.", "The remaining notes are on the crystal's structure and ground state.", "Without spin–orbit coupling, a narrow gap in r²SCAN+rVV10 of a compound of Sb, Te, Hg or Tl can be too wide as well as too narrow."], "caution": "Some of these results are doubtful; see the notes after them.", "values": {"host_band_gap_eV": 1.43, "stable_charges": null, "transition_levels": [{"charges": "+1/0", "above_valence_band_eV": null, "below_conduction_band_eV": null}, {"charges": "0/-2", "above_valence_band_eV": 0.99, "below_conduction_band_eV": 0.44}]}, "structure": {"cell": {"a": 13.705, "b": 4.168, "c": 9.945, "beta": 126.79}, "sites": [["Al", "4i", 0.3726, 0, 0.5972], ["Te", "2a", 0, 0, 0], ["Te", "4i", 0.182, 0, 0.607], ["Te", "4i", 0.4116, 0, 0.1242]], "relaxed_in": "r²SCAN+rVV10", "starting_structure": "a calculated one from the Materials Project"}, "ground_state": {"method": "r²SCAN+rVV10", "program": "our DFT code", "energy_above_hull_meV_per_atom": 0, "magnetic_order": "none"}, "notes_on_the_results": {"notes": ["VASP then ran HSE06 on five of the defect's structures and on the perfect cell, with the atoms held. Those are the states that were stable in r²SCAN or might become so, and the hybrid hasn't tested any other charge. The valence-band top is the perfect cell's highest level, moved by r²SCAN's step from its k-point to the true top, and the gap of 1.4 eV is HSE06's by our DFT code. These values leave out spin–orbit coupling, which narrows the ground state's gap by 0.03 eV.", "A carrier is widely spread in the hybrid. In so small a cell its exchange with itself and the size correction then make its level too deep, so that isn't settled.", "As the Fermi level rises through the gap, the defect's charge seems to go from +1 to 0, then −2. (+1/0) isn't settled, and came out 0.05 eV above the valence-band top and 1.37 eV below the conduction-band bottom. (0/−2) lies 0.99 eV above the valence-band top and 0.44 eV below the conduction-band bottom. It takes more than one electron at once, but there the charge −1 lies 0.04 eV higher, so near that a negative U isn't shown.", "Counting from the valence-band top, the study from r²SCAN+rVV10's energies, in the same gap, has (+2/0) at 0.02 eV; (0/−1) at 0.88 eV; (−1/−2) at 0.99 eV. Not all of that study's levels are settled.", "At a charge of 0, its nearest Al (at first 2.57 Å away) moves about 0.1 Å inwards, and its 2 nearest Te (at first 3.02 Å away) move by up to 0.1 Å outwards and 0.8 Å inwards. At a charge of +1, with one unpaired electron and 58% of the atoms' spin on two Te, its nearest Al (at first 2.57 Å away) moves about 0.1 Å inwards, and its 2 nearest Te (at first 3.02 Å away) move by up to 0.1 Å outwards and 0.6 Å inwards. At a charge of −2, its nearest Al (at first 2.57 Å away) moves about 0.5 Å inwards, and its 2 nearest Te (at first 3.02 Å away) move about 0.5 Å inwards.", "At a charge of +1 a carrier has a wide orbital, which in so small a cell gains up to 0.08 eV too much by exchange with itself, so it may be bound that much less.", "The study in r²SCAN has these doubts, which the hybrid hasn't tested. A separate search, for the crystal's doping limits, found this defect lower, with a formation energy at the valence-band top of 0.85 eV at a charge of +3, 0.65 eV at +2, 1.86 eV at −1 and 2.19 eV at −2, though perhaps on another site. So a stable charge or a level may be missing or wrong here."]}, "run_times": {"this_property": ["Our DFT code, r²SCAN single point, 2 runs (7 atoms): 9 s (48 k-points) and 14 s (180 k-points) on 4 vCPUs (AMD EPYC).", "Our DFT code, r²SCAN single point with band energies, 4 runs (7 atoms): from 9 s (48 k-points, bands at 10 k-points) to 16 s (48 k-points, bands at 61 k-points) on 4 vCPUs (AMD EPYC), summing to 54 s.", "Our DFT code, HSE06 single point with band energies (7 atoms, 81 k-points, bands at 8 k-points): 2.5 min on 16 vCPUs (AMD EPYC).", "Our DFT code, r²SCAN DFPT Γ-point phonons, permittivity and Born charges with their ground state (7 atoms, 81 k-points, 192-point k-mesh for the density and further k-points of its own for the field's response): 77 s on 16 vCPUs (AMD EPYC).", "pydefect, finite-size charge corrections, 20 runs: 2 to 4 s each on 4 vCPUs, summing to 52 s.", "Its runs, timed or not, include those on the perfect crystal, and the semilocal search for the defect's structures."]}}